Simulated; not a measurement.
{"formula": "Ag2TeS3", "space_group": "Cc", "property": "point defect", "of": {"defect": "Nb on Te's site"}, "method": {"name": "r²SCAN supercell at one k-point, searched from several starting structures in PBEsol, corrected for its size, and set against HSE06's band edges", "program": "VASP 6.6.1, with our DFT code for the band edges and the permittivity, and pydefect 0.10.1 for the correction"}, "notes": ["Charges from +1 to −1 were calculated, in a supercell of 48 atoms whose images lie 11.4 Å apart. There, at one mean-value k-point, away from Γ, VASP relaxed twelve defect structures with PBEsol, and then, with r²SCAN, the best at each charge that the defect held. A relaxation stops, often at its first step in the second functional, once it is predicted to gain under 4 meV more in the first or 8 meV in the second, and that gain is counted. One that runs out of steps may have up to 50 meV left. The size correction (after Kumagai and Oba) uses a static permittivity of 10.0 to 14.6 by axis.", "Where Nb has a partly filled d or f shell, its levels are less sure, since r²SCAN misplaces such a shell.", "Only the nearest neighbours are listed, so longer bonds may be left out.", "The remaining notes are on the crystal's structure and ground state.", "r²SCAN puts Cu's and Ag's filled d levels too high, so such a compound's gap is typically 0.6 to 1.1 eV too narrow, and can close."], "structure": {"cell": {"a": 6.832, "b": 11.562, "c": 7.987, "beta": 115.79}, "sites": [["Ag", "4a", 0, 0.0499, 0], ["Ag", "4a", 0.004, 0.2808, 0.455], ["Te", "4a", 0.0149, 0.3954, 0.9857], ["S", "4a", 0.2308, 0.2287, 0.1007], ["S", "4a", 0.2598, 0.4601, 0.6801], ["S", "4a", 0.281, 0.128, 0.6375]], "relaxed_in": "r²SCAN", "starting_structure": "a measured one from the Crystallography Open Database"}, "values": {"host_band_gap_eV": 2.27, "stable_charges": [1, 0, -1], "transition_levels": [{"charges": "+1/0", "above_valence_band_eV": 0.99, "below_conduction_band_eV": 1.29}, {"charges": "0/-1", "above_valence_band_eV": 1.42, "below_conduction_band_eV": 0.85}], "formation_energy_with_fermi_level_at_valence_band_top_eV": {"+1": 0.33, "0": 1.32, "-1": 2.74}, "formation_energy_with_fermi_level_in_mid_gap_eV": 1.32, "growth_for_these_energies": {"favours_the_defect": "most", "chemical_potentials_from_elements_at_0_K_eV": {"Nb": -3.71, "Te": 0.0}, "in_equilibrium_with": ["elemental Te", "solid NbS₄ (structure by analogy)", "solid Ag₃NbS₄ (structure by analogy)"]}, "unpaired_electrons": {"+1": 0, "0": 1, "-1": 0}, "capture_of_a_carrier": {"charge_before": 1, "captures": "electron", "zero_phonon_line_eV": 1.29, "relaxation_energy_eV": 0.44, "mean_phonon_energy_meV": 23, "huang_rhys_factor": 19.1, "classical_barrier_to_nonradiative_capture_eV": 0.41, "emission_peak_if_radiative_eV": 0.85, "emission_width_at_300_K_eV": 0.36}}, "ground_state": {"method": "r²SCAN", "program": "our DFT code", "energy_above_hull_meV_per_atom": 0, "magnetic_order": "none"}, "notes_on_the_results": {"notes": ["Aligned by the mean electrostatic potential, HSE06's valence-band top lies 0.47 eV below r²SCAN's, and its conduction-band bottom 0.23 eV above r²SCAN's, whose gap is 1.57 eV with the supercell's settings. These values leave out spin–orbit coupling, which narrows the ground state's gap by 0.04 eV. Unless it is said below, a deep level stays put while those edges move, so its depth changes by that edge's shift.", "At a charge of +1, it has 4 S at 2.25 to 2.46 Å, where Te had 3 S at 2.36 to 2.40 Å, and lies 0.5 Å off the site. At a charge of 0, with one unpaired electron and 42% of the atoms' spin on one Te, it has 4 S at 2.28 to 2.33 Å, where Te had 3 S at 2.36 to 2.40 Å, and lies 0.4 Å off the site, and one S atom has moved 1.0 Å towards the defect's site. At a charge of −1, it has 4 S at 2.24 to 2.34 Å, where Te had 3 S at 2.36 to 2.40 Å, and lies 0.5 Å off the site, and one S atom has moved 1.2 Å towards the defect's site.", "At a charge of +1 the defect can capture an electron from the conduction-band bottom, which frees 1.29 eV. The atoms then move, by 4.9 amu^½ Å in mass-weighted distance, and give 0.44 eV to phonons, so the emission peaks at 0.85 eV. Of that relaxation, 0.08 eV is the correction for the cell's size, mostly for the ions' polarisation beyond it. The motion and its forces are only those within the cell. By the forces that set off that motion, the phonons' mean energy is 23 meV, and so the Huang–Rhys factor is 19. That makes the band 0.23 eV wide at half its height in the cold, and 0.36 eV at 300 K. The two states' parabolas cross 0.41 eV up, which is the classical barrier to capture without light. Any error in HSE06's gap passes into these energies. Stiff modes rule the phonons' mean energy, so the Huang–Rhys factor is a lower bound. The electron is taken from its band's edge, though by this method it first traps itself in this crystal, by perhaps 0.16 eV, which would lower the zero-phonon line by as much. In our tests in GaN, this method's emission peaks were 0.15 to 0.9 eV too low."], "on_the_method": {"known_error": "Twenty donors' levels were 0.15 eV from measured ones on average, but the seven deeper than 0.1 eV were 0.4 off and the worst 1.4; formation energies were 0.5 eV off for Schottky and Frenkel pairs, nearly all in halides, and a like calculation of neutral oxygen vacancies was 0.8 eV off."}}, "run_times": {"this_property": ["Our DFT code, r²SCAN single point (12 atoms, 36 k-points): 12 s on 4 vCPUs (Intel Xeon).", "Our DFT code, HSE06 single point with band energies (12 atoms, 36 k-points, bands at 3 k-points): 1.9 min on 16 vCPUs (Intel Xeon).", "Our DFT code, r²SCAN single point with band energies (12 atoms, 84 k-points, bands at 4 k-points): 25 s on 4 vCPUs (Intel Xeon).", "Our DFT code, r²SCAN DFPT Γ-point phonons, permittivity and Born charges with their ground state (12 atoms, 63 k-points, further k-points of its own for the field's response): 84 s on 16 vCPUs (AMD EPYC).", "pydefect, finite-size charge corrections, 12 runs: 3 to 4 s each on 4 vCPUs (AMD EPYC), summing to 37 s.", "Its runs, timed or not, include those on the perfect crystal, and any on an element, but not those behind its hull of competing phases."]}}